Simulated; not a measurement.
{"formula": "TiCrCo", "space_group": "Imma", "property": "optical response and colour of a metal", "method": {"name": "r²SCAN", "program": "dft", "known_error": "In our tests on 21 metals, its reflectance near 633 nm missed the measured one by 4 percentage points in the median, but by 19 to 28 in copper, TiN and AuAl₂, and in an earlier test by 38 in VN."}, "notes": ["The spectrum is that of independent particles, without local fields or spin–orbit coupling. The free electrons' damping isn't calculated, but taken as 0.1 eV. The transitions between bands are smeared by 0.1 eV, and their lifetimes, which would smooth peaks and dips, are left out.", "A reflectance is a flat surface's at normal incidence, and the colour is that of its mirror reflection in daylight. They and ε are means over polarisations. The film is free-standing and has that mean ε, and the sunlight is AM1.5G. The sphere is far smaller than the wavelength, and a value for a range is a mean over photon energy.", "These are the figures of the magnetic order that is given, and can change much with that order. The plasma energy and colour can be far off if the moments are false. Its magnetic order, with its orbitals, has less symmetry than the structure, and so adds to any difference between polarisations. Domains, or warmth, would average that part out.", "The lowest plasmon is taken as the first energy at which ε₁ rises through zero with an ε₂ under 2, or under 5 if that zero is sharp. The strongest peak of energy loss can lie far higher. Over 8 eV ε₁ often grazes zero, so the plasmon can be many eV wide, and another zero could have counted. Its energy hasn't been tested against measurement.", "The remaining notes are on the crystal's structure and ground state.", "r²SCAN puts the magnetic metals Cr, Fe and Co too low in energy beside many of their compounds, so one that has been made can seem unstable, most of all where that element is among its competing phases.", "r²SCAN can give a metal moments that are too large, or that the real one lacks, and can choose the wrong order."], "caution": "The crystal's structure or ground state is in some doubt; see the notes after the results.", "values": {"unscreened_plasma_energy_of_free_electrons_eV": 3.44, "least_unscreened_plasma_energy_over_polarisations_eV": 3.38, "polarisation_of_plasmon_and_onset": "none, as they are those of the mean ε", "lowest_plasmon_eV": 11.07, "interband_onset_eV": null, "reflectance_percent": {"450 nm": 59, "550 nm": 59, "633 nm": 61, "650 nm": 61}, "permittivity_at_633_nm": {"ε1": 2.3, "ε2": 34}, "interband_ε2": {"0.5 eV": 68, "0.75 eV": 49, "1 eV": 44, "1.25 eV": 38, "1.5 eV": 38, "2 eV": 33, "3 eV": 23, "5 eV": 9.8}, "colour_CIELAB": {"L*": 82, "a*": 1, "b*": 1, "C*": 1}, "sunlight_absorbed_by_an_opaque_piece_percent": 39, "daylight_through_a_10_nm_film_percent": 14, "width_of_hyperbolic_range_eV": 0.0, "absorption_of_a_small_sphere_in_water_um2_per_um3": {"400 to 700 nm": 9.7, "700 to 1350 nm": 3.4}, "mean_interband_ε2_from_800_to_2500_nm": 45}, "structure": {"cell": {"a": 4.609, "b": 4.902, "c": 6.866}, "sites": [["Ti", "4e", 0, 0.25, 0.6229], ["Cr", "4c", 0.25, 0.25, 0.25], ["Co", "4a", 0, 0, 0]], "relaxed_in": "r²SCAN", "starting_structure": "a calculated one from the Alexandria database"}, "ground_state": {"method": "r²SCAN", "program": "dft", "energy_above_hull_meV_per_atom": 214, "magnetic_order": "antiferromagnetic"}, "notes_on_the_results": {"notes": ["The free electrons' plasma energy is 3.44 eV (3.4 along a, 3.5 along b and 3.4 along c). The mean ε₁ first rises through zero at 0.64 eV, but with an ε₂ of 56 that is too damped to count as a plasmon. The lowest zero that is sharp, or has little loss, is the plasmon at 11.07 eV.", "The mean ε₂ of the transitions between bands is already over 1 at 0.3 eV, the lowest energy that is looked at, so no onset is given. A clear window, in which it stays under 1 just above the plasmon, is looked for only where the plasmon lies under 5 eV.", "At 633 nm, by axis, ε is 7.8 + 36i along a, −1.8 + 31i along b and 0.75 + 33i along c.", "The absorption of a small sphere of it in water has no strong, clear peak between 0.5 and 5 eV, but rises to 48 μm² per μm³ by 5 eV. The sphere's plasmon needs ε₁ near −3.5 and a small ε₂.", "From 1.79 eV to 2.79 eV, ε₁ is negative for one polarisation and positive for another, and that is the widest of several such stretches. But to count as hyperbolic it has to be larger in size than ε₂ in both, and no such range is 0.05 eV wide. Within that stretch it comes nearest at 2.08 eV, where ε is 3.4 + 35i along a, −2.2 + 29i along b and −0.01 + 30i along c.", "The remaining notes are on the crystal's structure and ground state.", "In its magnetic order, a distortion strains the crystal by up to 0.9%, which is averaged out in the structure that is given."]}, "run_times": {"this_property": ["r²SCAN single point with independent-particle optics (6 atoms, 1,100 k-points, 100 bands, k·p interpolation between the k-points, spin-polarised): 3.0 min on 16 vCPUs (Intel Xeon)."]}}